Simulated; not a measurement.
{"title": "Solution and diffusion of C in amorphous W₂C", "host": "amorphous W₂C", "guest": "C", "method": "Plane-wave PAW DFT in VASP 6.6.1, as means over periodic cells of 100 to 120 atoms that learned potentials quenched. The learned potential PET-MAD-S 1.6 mapped the guest's sites and hops. r²SCAN chose among them, and relaxed the lowest site and the highest saddle. PBEsol and RPBE are single points on those structures, scaled to their own volumes of the host, and may themselves prefer others. The searches, relaxations and vibrations used 400 eV, the k-point (¼, ¼, ¼), Gaussian smearing of 0.15 eV and, for most elements, cheaper PAW files. The final single points used 500 eV, a shifted 2×2×2 mesh and smearing of 0.1 eV, extrapolated to none, with the files C_GW_new, W_sv. Atoms were moved without spin. r²SCAN's final run was repeated from starting moments for the glass alone, and for another structure if that or a rough test of its own gained over 0.01 eV. The lower counts, and the other methods have no spin. r²SCAN favours moments, so a few μB in a cell needn't mean that the real glass is magnetic. The potential's own forces on the glass alone were subtracted from it, and we added weak springs against the glass's rearrangements, which it puts too low. Sites and tops were ranked by DFT's single points, less the potential's estimate of their further relaxation, and it also chose the steps of DFT's relaxations. The highest saddle was converged on DFT's forces, has a negative curvature along its mode, and was relaxed to both sides. The energies of the other sites and tops are r²SCAN's single points at structures that the potential relaxed, and so are too high, and can lie over the converged saddle. The chain's neighbours and jumps are all the potential's, and its sample of places is spread evenly over the potential's ranking.", "lab_check": "This sort of case hasn't been checked against measurements. For H in metallic glasses, the same calculation mostly gave barriers that were too high, by 30 to 80%, and too low a D.", "known_errors": "Six cells with H, O or F were repeated in r²SCAN in four ways: on a 3×3×3 mesh, at 600 eV with more exact PAW files, relaxed on the final settings, and in a second program (our DFT code). The activation energy of diffusion moved by at most 0.08 eV or 6%, and the solution energy by at most 0.03 eV or 14% for H, and 0.11 eV or 3% for O and F. The search can err by more. A harder map, from another seed, changed neither energy in three cells with H. In six with O or F it left the solution energy alone, and changed the activation energy by −7 to +3%, or once by −13% through a fall of the glass's own. In three with Cl it moved the solution energy by −0.9 to +0.2 eV (up to 70%), and the activation energy by −8 to +39%. Relaxing four more sites in DFT gave a lower total energy in 2 of 12 cells with O or F, by 8 and 24% of the activation energy, perhaps through falls of the glass's own. No other guest had these tests. They came before a further search, with the guest in each host atom's place, which a cell names if it had it. Between the cells of one glass, the activation energy of diffusion has a standard deviation of about 15%. The solution energy's is 0.06 eV for H in alloys and 0.2 eV in nitrides and carbides (of a typical 0.4 eV), 0.2 to 0.3 eV for N, O and F (about 10%), 0.3 to 0.4 eV for B, C and Cl (35 to 50%), and 0.2, 0.45 and 0.7 eV for He, S and Ar (about 20%). Br's is 0.7 eV, as large as its typical value. A smaller difference between two hosts may be chance.", "the_host": {"cells": "3 periodic cells with no surface, chosen from four or five for a low energy and no strong Bragg peak, though so small a cell can be partly ordered or demixed. Learned potentials quenched them from the melt (NEP89, under 1 GPa, at about 200 and 800 K/ps). The learned PET-MAD-S 1.6 annealed each briefly and kept whichever of 510 or more local disturbances, swaps of unlike atoms among them, lowered it, and r²SCAN relaxed it to about zero stress, in our DFT code, which also gave its density and modulus. Such a glass can still settle further, and a deposited film can be more porous, less pure or crystalline.", "atoms_in_a_cell": {"C": 36, "W": 72}, "density_g_cm3": 16.52, "rough_bulk_modulus_GPa": 310.0}, "definitions": "The guest is one added, neutral atom in a cell of fixed size. No atom is taken out, so a slow reaction with the film could end lower. Its solution energy is that of the lowest site found, over the glass and one atom's share of diamond, in the same method. The activation energy of permeation is that of the highest saddle on the lowest chain of hops found that repeats without end, in whichever direction is easiest, from the same zero, and can be negative. That of diffusion is the difference of the two. Both are for a dilute guest that has found the lowest site, with no pores, surfaces or other guests, and none of the three includes vibrations. A chain restores the glass once in each period, so any easier way that leaves it changed, as by trading places with its atoms, is missed. Sites at which the potential shows that the glass has had a fall of its own aren't used. Where DFT still finds that the glass's moves at the site or the saddle lower it without the guest, that energy counts from the lower glass. The guest's own damage can hide such a fall, and none is taken out of the total energies of the chain and the other places. Vibrations are the guest's own, harmonic, with the host held, and at the saddle the two highest count. All three can be real there, since the unstable mode also moves the host. A zero-point term is to be added to its energy. D can be off by several orders of magnitude, and by most when cold. It's the chain's mean squared jump times the quantum harmonic rate from the lowest site over the highest saddle, with no tunnelling, no other sites filled and no other saddles. Its mean over the cells is geometric. A partial volume comes from the rise in pressure and the host's rough bulk modulus, and so does the estimated change at a relaxed volume, which isn't included in any value. Neighbours are at most 15% farther than the nearest atom, or 28% once each distance is divided by the sum of the two covalent radii. atoms_near gives the x, y and z from the guest, in Å, of the atoms within 3.4 Å. Charges are Bader's.", "means_over_the_cells": {"solution_energy_eV": {"r²SCAN": -0.16, "PBEsol": -0.18, "RPBE": -0.15}, "activation_energy_of_permeation_eV": {"r²SCAN": 2.38, "PBEsol": 2.31, "RPBE": 2.22}, "activation_energy_of_diffusion_eV": {"r²SCAN": 2.54, "PBEsol": 2.49, "RPBE": 2.37}, "zero-point_terms_eV": {"r²SCAN": {"activation_energy_of_diffusion": -0.03}}, "log10_of_D_in_m²_per_s": {"25 °C": {"r²SCAN": -49.2, "PBEsol": -48.5, "RPBE": -46.4, "spread": 2.8}, "100 °C": {"r²SCAN": -40.6, "PBEsol": -40.0, "RPBE": -38.4, "spread": 2.3}, "400 °C": {"r²SCAN": -25.4, "PBEsol": -25.0, "RPBE": -24.1, "spread": 1.3}}}, "methods_agree_on_the_sign_of": {"solution_energy": true, "activation_energy_of_permeation": true}, "methods'_spread_as_a_%_of_the_activation_energy_of_diffusion": 7, "by_cell": {"cell 1": {"search": "On the potential, 220 starts, 100 shakes of the lower sites and 590 rough paths gave sites at 149 places over 1 Å apart, and 48 saddles. No saddles were found to join 24 of the paths that were refined, which count by their highest points. Of its 235 minima, 20 weren't used, as the glass there had made a move that, on the potential, also lowers it without the guest.", "solution_energy_eV": {"r²SCAN": 0.2, "PBEsol": 0.05, "RPBE": 0.17}, "activation_energy_of_permeation_eV": {"r²SCAN": 2.49, "PBEsol": 2.52, "RPBE": 2.33}, "activation_energy_of_diffusion_eV": {"r²SCAN": 2.3, "PBEsol": 2.46, "RPBE": 2.16}, "r²SCAN": {"lowest_site": {"neighbours_Å": "W 2.07, W 2.14, W 2.14, W 2.15, W 2.20, W 2.21", "charge_e": -1.62, "cell's_moment_μB": {"with_the_guest": 0.0, "glass_alone": 0.0}, "wavenumbers_per_cm": "546, 660, 711", "partial_volume_Å³": 4.6, "estimated_change_at_a_relaxed_volume_eV": -0.05, "host's_largest_move_Å": "C 0.14", "without_the_guest": "the glass relaxes back", "atoms_near": "W 0.58 -1.98 -0.03; W -0.89 1.94 -0.01; W 0.33 0.21 -2.10; W -0.66 -0.12 2.04; W 1.79 1.10 0.64; W -2.02 -0.77 -0.45; C -2.35 0.71 1.05; C 2.39 0.86 -1.47; C -0.80 2.12 -2.01; C 1.27 -1.81 -2.11; C -1.35 -2.73 -0.40"}, "highest_saddle": {"neighbours_Å": "W 1.92, W 1.92, W 2.07, W 2.13", "charge_e": -1.33, "cell's_moment_μB": {"with_the_guest": 0.0, "glass_alone": 0.0}, "wavenumbers_per_cm": "48, 633, 977", "partial_volume_Å³": 9.8, "estimated_change_at_a_relaxed_volume_eV": -0.14, "host's_largest_move_Å": "W 0.32", "without_the_guest": "the glass relaxes back", "atoms_near": "W 0.88 1.67 -0.36; W -1.55 -1.11 0.26; W 0.70 -0.61 -1.84; W 0.68 -0.49 1.96; C 0.23 1.48 1.93; W -1.87 0.79 -1.78; C -0.01 1.49 -2.35; W 0.72 -2.82 0.21; W 2.93 -1.06 0.39; W -2.66 1.87 0.49"}, "total_energies_over_the_lowest_site's_on_the_searches'_settings_eV": {"an_even_sample_of_the_places": [["5 W", 1.01], ["5 W", 1.39], ["1 C, 5 W", 1.87], ["1 C, 5 W", 1.91], ["1 C, 6 W", 2.12], ["1 C, 5 W", 2.0], ["1 C, 5 W", 2.22], ["1 C, 5 W", 2.6], ["1 C, 4 W", 3.19], ["1 C, 4 W", 3.57]], "one_period_of_the_chain": [{"from": "6 W", "site_eV": 0.68, "jump_Å": 1.8, "through": "4 W", "converged_saddle_eV": 2.34}, {"from": "5 W", "site_eV": 2.25, "jump_Å": 1.6, "through": "1 C, 4 W", "rough_path's_top_eV": 2.27}, {"from": "5 W", "site_eV": 1.58, "jump_Å": 0.3, "through": "5 W", "top_eV": 1.59}, {"from": "5 W", "site_eV": 1.55, "jump_Å": 2.0, "through": "4 W", "top_eV": 2.28}, {"from": "6 W", "site_eV": 1.03, "jump_Å": 1.2, "through": "5 W", "top_eV": 1.59}, {"from": "5 W", "site_eV": 1.6, "jump_Å": 1.5, "through": "4 W", "top_eV": 1.78}, {"from": "5 W", "site_eV": 1.19, "jump_Å": 2.8, "through": "4 W", "rough_path's_top_eV": 2.18}, {"from": "5 W", "site_eV": 1.1, "jump_Å": 0.3, "saddle": "none on the potential"}, {"from": "6 W", "site_eV": 0.96, "jump_Å": 2.8, "through": "5 W", "rough_path's_top_eV": 1.95}, {"from": "5 W", "site_eV": 1.01, "jump_Å": 1.5, "saddle": "none on the potential"}, {"from": "6 W", "site_eV": 1.8, "jump_Å": 2.2, "through": "4 W", "rough_path's_top_eV": 2.68}, {"from": "5 W", "site_eV": 0.75, "jump_Å": 1.7, "through": "1 C, 5 W", "top_eV": 2.04}, {"from": "1 C, 5 W", "site_eV": 1.67, "jump_Å": 2.1, "through": "1 C, 5 W", "rough_path's_top_eV": 2.03}, {"from": "4 W", "site_eV": 1.72, "jump_Å": 1.2, "through": "1 C, 5 W", "rough_path's_top_eV": 2.15}, {"from": "1 C, 6 W", "site_eV": 1.68, "jump_Å": 1.6, "through": "1 C, 5 W", "rough_path's_top_eV": 2.2}, {"from": "1 C, 6 W", "site_eV": 1.88, "jump_Å": 0.2, "through": "2 C, 7 W", "rough_path's_top_eV": 2.45}, {"from": "6 W", "site_eV": 2.03, "jump_Å": 1.0, "through": "7 W", "top_eV": 2.1}, {"from": "5 W", "site_eV": 1.93, "jump_Å": 0.2, "through": "5 W", "top_eV": 2.04}, {"from": "5 W", "site_eV": 1.49, "jump_Å": 1.9, "through": "1 C, 4 W", "rough_path's_top_eV": 2.24}, {"from": "1 C, 4 W", "site_eV": 2.02, "jump_Å": 2.1, "through": "1 C, 5 W", "rough_path's_top_eV": 2.13}, {"from": "1 C, 6 W", "site_eV": 1.69, "jump_Å": 1.1, "through": "1 C, 7 W", "top_eV": 1.72}, {"from": "5 W", "site_eV": 1.13, "jump_Å": 2.5, "through": "1 C, 4 W", "rough_path's_top_eV": 2.01}]}}}, "cell 2": {"search": "On the potential, 220 starts, 100 shakes of the lower sites and 287 rough paths gave sites at 147 places over 1 Å apart, and 14 saddles. No saddles were found to join 3 of the paths that were refined, which count by their highest points.", "solution_energy_eV": {"r²SCAN": -0.31, "PBEsol": -0.23, "RPBE": -0.28}, "activation_energy_of_permeation_eV": {"r²SCAN": 2.41, "PBEsol": 2.43, "RPBE": 2.27}, "activation_energy_of_diffusion_eV": {"r²SCAN": 2.72, "PBEsol": 2.66, "RPBE": 2.55}, "r²SCAN": {"lowest_site": {"neighbours_Å": "W 2.05, W 2.06, W 2.08, W 2.08, W 2.10", "charge_e": -1.54, "cell's_moment_μB": {"with_the_guest": 0.0, "glass_alone": 0.0}, "wavenumbers_per_cm": "531, 700, 769", "partial_volume_Å³": 7.7, "estimated_change_at_a_relaxed_volume_eV": -0.1, "host's_largest_move_Å": "W 0.29", "without_the_guest": "the glass relaxes back", "atoms_near": "W -0.11 -0.86 -1.86; W -0.18 1.75 1.08; W 0.02 -1.84 0.98; W -2.08 0.14 0.06; W 2.08 0.07 -0.22; C 1.72 2.02 -0.18; C -1.97 0.00 -1.99; C 2.51 -0.11 1.89; C 0.91 0.80 -3.07; C -0.93 -1.71 2.74"}, "highest_saddle": {"neighbours_Å": "W 1.91, W 1.92, W 2.10, W 2.40", "charge_e": -1.25, "cell's_moment_μB": {"with_the_guest": 0.0, "glass_alone": 0.0}, "wavenumbers_per_cm": "367, 500, 964", "partial_volume_Å³": 8.8, "estimated_change_at_a_relaxed_volume_eV": -0.12, "host's_largest_move_Å": "C 0.55", "without_the_guest": "the glass relaxes to another state, at +0.01 eV on the searches' settings", "atoms_near": "W 1.21 1.43 -0.37; W -1.54 -0.50 1.03; W -1.17 0.48 -1.68; W 1.51 -0.85 1.66; C 1.58 -2.03 -0.03; C 1.35 1.19 1.88; C -1.71 -2.37 0.08; C -0.51 -0.87 -3.01; W 2.97 -0.79 -0.86; C 0.38 3.23 -0.25; W 1.31 0.36 -2.97; W 0.09 -3.19 0.71; W -1.42 2.79 0.97"}, "total_energies_over_the_lowest_site's_on_the_searches'_settings_eV": {"an_even_sample_of_the_places": [["5 W", 1.4], ["6 W", 1.89], ["1 C, 5 W", 2.3], ["5 W", 2.2], ["1 C, 4 W", 2.97], ["5 W", 2.32], ["1 C, 5 W", 2.59], ["1 C, 4 W", 3.2], ["1 C, 4 W", 3.51], ["2 C, 3 W", 2.97]], "one_period_of_the_chain": [{"from": "5 W", "site_eV": 0.15, "jump_Å": 2.6, "through": "3 W", "converged_saddle_eV": 2.6}, {"from": "6 W", "site_eV": 1.8, "jump_Å": 0.1, "saddle": "none on the potential"}, {"from": "6 W", "site_eV": 1.75, "jump_Å": 2.6, "through": "1 C, 4 W", "rough_path's_top_eV": 2.33}, {"from": "1 C, 4 W", "site_eV": 1.7, "jump_Å": 1.7, "through": "1 C, 5 W", "top_eV": 2.14}, {"from": "6 W", "site_eV": 0.86, "jump_Å": 0.0, "through": "6 W", "top_eV": 0.85}, {"from": "6 W", "site_eV": 0.68, "jump_Å": 2.3, "through": "5 W", "top_eV": 2.04}, {"from": "6 W", "site_eV": 1.18, "jump_Å": 1.0, "through": "4 W", "top_eV": 1.93}, {"from": "5 W", "site_eV": 1.87, "jump_Å": 1.6, "through": "4 W", "top_eV": 2.12}, {"from": "6 W", "site_eV": 2.03, "jump_Å": 0.2, "through": "6 W", "top_eV": 1.86}, {"from": "5 W", "site_eV": 1.83, "jump_Å": 1.2, "through": "4 W", "top_eV": 1.95}, {"from": "1 C, 5 W", "site_eV": 1.94, "jump_Å": 1.9, "through": "4 W", "top_eV": 2.51}]}}}, "cell 3": {"search": "On the potential, 220 starts, 100 shakes of the lower sites and 673 rough paths gave sites at 151 places over 1 Å apart, and 49 saddles. No saddles were found to join 15 of the paths that were refined, which count by their highest points.", "solution_energy_eV": {"r²SCAN": -0.35, "PBEsol": -0.37, "RPBE": -0.35}, "activation_energy_of_permeation_eV": {"r²SCAN": 2.25, "PBEsol": 1.99, "RPBE": 2.05}, "activation_energy_of_diffusion_eV": {"r²SCAN": 2.6, "PBEsol": 2.36, "RPBE": 2.4}, "r²SCAN": {"lowest_site": {"neighbours_Å": "W 2.03, W 2.07, W 2.09, W 2.12, W 2.18", "charge_e": -1.43, "cell's_moment_μB": {"with_the_guest": 0.0, "glass_alone": 0.0}, "wavenumbers_per_cm": "514, 691, 764", "partial_volume_Å³": 5.7, "estimated_change_at_a_relaxed_volume_eV": -0.07, "host's_largest_move_Å": "C 0.22", "without_the_guest": "the glass relaxes back", "atoms_near": "W -0.02 0.08 -2.03; W -1.95 -0.69 -0.02; W 1.91 0.76 0.36; W -0.36 0.60 2.00; W 0.67 -2.00 0.52; C 0.74 2.41 1.10; C -2.02 0.30 -1.98; C 0.73 -1.14 2.53; C 2.61 -1.33 0.13; C 0.39 2.12 -2.05"}, "highest_saddle": {"neighbours_Å": "C 1.90, C 1.91, W 2.04, W 2.07, W 2.16, W 2.21, W 2.48", "charge_e": -1.07, "cell's_moment_μB": {"with_the_guest": 0.0, "glass_alone": 0.0}, "wavenumbers_per_cm": "349i, 557, 780", "partial_volume_Å³": 5.5, "estimated_change_at_a_relaxed_volume_eV": -0.07, "host's_largest_move_Å": "W 0.27", "without_the_guest": "the glass relaxes back", "atoms_near": "C -1.42 -0.86 0.93; C 1.44 -0.03 -1.25; W 0.22 1.70 -1.10; W 0.12 -2.06 -0.17; W 1.94 -0.32 0.89; W -1.90 -0.36 -1.08; W -1.63 1.23 1.42; C -1.51 1.27 -2.26; W -0.60 -1.13 2.85"}, "total_energies_over_the_lowest_site's_on_the_searches'_settings_eV": {"an_even_sample_of_the_places": [["6 W", 1.05], ["5 W", 1.52], ["1 C, 5 W", 1.76], ["5 W", 2.04], ["5 W", 2.03], ["5 W", 2.52], ["1 C, 5 W", 3.3], ["5 W", 3.31], ["1 C, 3 W", 3.38], ["1 C, 4 W", 4.24]], "one_period_of_the_chain": [{"from": "1 C, 6 W", "site_eV": 2.33, "jump_Å": 2.1, "through": "2 C, 5 W", "converged_saddle_eV": 2.64}, {"from": "1 C, 5 W", "site_eV": 1.67, "jump_Å": 1.5, "through": "1 C, 4 W", "top_eV": 2.06}, {"from": "1 C, 4 W", "site_eV": 1.62, "jump_Å": 0.9, "saddle": "none on the potential"}, {"from": "5 W", "site_eV": 0.13, "jump_Å": 1.4, "through": "5 W", "top_eV": 1.39}, {"from": "5 W", "site_eV": 1.44, "jump_Å": 1.2, "through": "4 W", "top_eV": 2.26}, {"from": "5 W", "site_eV": 2.04, "jump_Å": 1.1, "through": "5 W", "rough_path's_top_eV": 2.31}, {"from": "5 W", "site_eV": 1.39, "jump_Å": 0.1, "through": "5 W", "top_eV": 1.59}, {"from": "5 W", "site_eV": 1.52, "jump_Å": 0.5, "through": "5 W", "top_eV": 1.9}, {"from": "5 W", "site_eV": 1.58, "jump_Å": 1.5, "through": "4 W", "top_eV": 1.88}, {"from": "5 W", "site_eV": 1.02, "jump_Å": 1.7, "through": "4 W", "top_eV": 2.15}, {"from": "5 W", "site_eV": 1.64, "jump_Å": 1.5, "through": "5 W", "rough_path's_top_eV": 2.3}, {"from": "5 W", "site_eV": 1.45, "jump_Å": 1.2, "through": "1 C, 5 W", "top_eV": 2.58}, {"from": "1 C, 5 W", "site_eV": 2.53, "jump_Å": 1.4, "through": "1 C, 5 W", "top_eV": 2.69}, {"from": "1 C, 4 W", "site_eV": 1.71, "jump_Å": 2.0, "through": "1 C, 4 W", "rough_path's_top_eV": 2.24}, {"from": "5 W", "site_eV": 1.57, "jump_Å": 1.1, "through": "6 W", "top_eV": 1.55}, {"from": "6 W", "site_eV": 1.05, "jump_Å": 2.5, "through": "4 W", "rough_path's_top_eV": 2.33}]}}}}, "doubts": ["The chain is one on which the added C atom itself travels. Trading places with the host's own C wasn't searched, and may be easier.", "Some of these results are doubtful; see the notes after them."], "notes_on_the_results": {"doubts": ["In cell 2, the motion across the highest saddle is chiefly that of the host's atoms, so the guest's own vibrations give a poor prefactor."]}, "run_times": ["r²SCAN relaxation of the glass alone, in VASP, 3 runs (108 atoms): 370 to 454 s each on 16 vCPUs (AMD EPYC, Intel Xeon).", "a map of the guest's sites and hops on the learned potential PET-MAD-S 1.6, 3 runs (109 atoms): 2,739 to 5,294 s each on 32 vCPUs (AMD EPYC, Intel Xeon).", "r²SCAN single points, relaxations and vibrations at the guest's sites, in VASP, 3 runs (109 atoms): 1,315 to 1,870 s each on 32 vCPUs (AMD EPYC, Intel Xeon).", "final r²SCAN single point without spin, in VASP, 9 runs (108 to 109 atoms): 867 to 1,314 s each on 32 vCPUs (AMD EPYC, Intel Xeon).", "final r²SCAN single point with spin, in VASP, 3 runs (108 atoms): 1,784 to 2,556 s each on 32 vCPUs (AMD EPYC).", "r²SCAN single points with and without spin, in VASP, 6 runs (109 atoms): 393 to 799 s each on 16 vCPUs (AMD EPYC, Intel Xeon).", "final PBEsol single point without spin, in VASP, 9 runs (108 to 109 atoms): 347 to 1,262 s each on 32 vCPUs (AMD EPYC, Intel Xeon).", "final RPBE single point without spin, in VASP, 9 runs (108 to 109 atoms): 553 to 1,336 s each on 32 vCPUs (AMD EPYC, Intel Xeon).", "r²SCAN relaxation of the glass with its guest taken out, in VASP, 6 runs (108 atoms): 384 to 801 s each on 16 vCPUs (AMD EPYC, Intel Xeon).", "r²SCAN single points, saddles and vibrations along the guest's chains of hops, in VASP, 3 runs (109 atoms): 4,589 to 7,071 s each on 32 vCPUs (AMD EPYC, Intel Xeon).", "r²SCAN single points of the guest's gas or crystal, in VASP (2 atoms): 66 s on 16 vCPUs (AMD EPYC).", "PBEsol single points of the guest's gas or crystal, in VASP (2 atoms): 42 s on 16 vCPUs (AMD EPYC).", "RPBE single points of the guest's gas or crystal, in VASP (2 atoms): 51 s on 16 vCPUs (AMD EPYC)."]}